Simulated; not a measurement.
{"material": "amorphous Ta₅₄Si₁₈Hf₁₇Al₁₁ oxide", "family": "optical oxide films and glasses", "design": {"base": "Ta", "second": "Al", "second_percent": 11, "third": "Si", "third_percent": 18, "fourth": "Hf", "fourth_percent": 17}, "nominal_atomic_percent": {"Al": 3.42, "Hf": 5.29, "O": 68.9, "Si": 5.6, "Ta": 16.8}, "method": "One cell of this glass, which learned potentials quenched from the melt and DFT then relaxed. One cell's values scatter about the glass's. Springs kept the hot anions from pairing. So fast a quench leaves more disorder than a real glass has, and the composition may really crystallise or unmix. VASP then calculated the cells in r²SCAN+rVV10 at one k-point, without spin. A cell counts as relaxed if no force is over 0.15 eV/Å. A learned potential proposes how the ions follow a strain or a field, and directions in which it slides are pinned. That can leave one cell's modulus a fifth too high. The moduli are Voigt's averages, an upper bound. Neighbours are counted within 1.32 times the cation's usual distance to its three nearest anions, and their means are over the cations. The mean bond length averages each kind of bond's median. The formation energy is from the elements' crystals and molecules, whose runs had their own cutoff and k-meshes, with no correction. The electrons' responses are plain r²SCAN's. The spectrum is of independent electrons on a finer mesh, with the empty bands raised by HSE06's shift. Tauc's line is fitted where α is 30,000 to 200,000 per cm, and no gap is given where it ends well below the cells' lowest transitions. The index is at 633 nm, from ε∞ in a finite field, with that spectrum's dispersion.", "check_against_measurements": {"summary": "Against measurements on dense films and bulk glasses of oxides and oxynitrides, this method's mean error, and its root-mean-square error in a change, were: density 1% low and 5% (45 cases); Young's modulus 18% low and 21% (29 cases); index 1% high and 3% (34 cases); dielectric constant κ 3% low and 37% (76 cases); Tauc gap 13% low and 23% (31 cases, and 1 with no value). Over amorphous materials of all sorts, they were 1% high and 2% for 50 bond lengths, and 1% high and 13% for 53 coordination numbers. No formation energy or thermal conductivity was compared.", "properties": {"density": {"bar": "met", "least_change_taken_as_resolved": "12%"}, "Young's modulus": {"bar": "missed, with an error in a change of 21% (23% among films), against a bar of 11% and 64% for predicting no change", "least_change_taken_as_resolved": "26%"}, "refractive index": {"bar": "missed, with an error in a change of 4.1% among films, against a bar of 3.5% and 19% for predicting no change", "least_change_taken_as_resolved": "7%"}, "dielectric constant κ": {"bar": "missed, with an error in a change of 37% (45% among films), against a bar of 15% and 90% for predicting no change", "least_change_taken_as_resolved": "57%"}, "Tauc gap": {"bar": "missed, with an error in a change of 23%, against a bar of 9% and 39% for predicting no change", "least_change_taken_as_resolved": "26%"}, "mean bond length": {"bar": "missed, with an error in a change of 2.7% among films, against a bar of 2% and 22% for predicting no change", "least_change_taken_as_resolved": "4%"}, "mean coordination number": {"bar": "missed, with an error in a change of 13% (15% among films), against a bar of 10% and 69% for predicting no change", "least_change_taken_as_resolved": "17%"}}}, "atoms_in_the_cell": {"Al": 3, "Hf": 6, "O": 69, "Si": 5, "Ta": 17}, "density_g_per_cm3": 6.672, "youngs_modulus_gpa": 85.846, "mean_coordination": 5.323, "mean_bond_length_angstrom": 1.937, "formation_energy_ev_per_atom": -3.132, "bulk_modulus_gpa": 62.97, "shear_modulus_gpa": 33.724, "failures": [], "structure_from_the_learned_potential": {"cubic_cell_side_angstrom": 11.281, "positions_angstrom": {"Al": [[1.009, 3.706, 4.464], [0.729, 7.576, 4.524], [6.401, 7.194, 6.57]], "Hf": [[0.591, 2.956, 9.582], [6.995, 4.845, 4.195], [10.487, 7.909, 8.574], [0.937, 1.321, 6.765], [4.411, 2.67, 4.959], [8.096, 1.974, 5.235]], "O": [[1.604, 2.239, 5.207], [9.693, 5.804, 7.544], [10.538, 0.287, 6.01], [7.337, 1.239, 10.94], [7.61, 6.246, 5.58], [0.851, 9.353, 4.782], [1.875, 2.947, 7.849], [5.014, 4.642, 4.125], [0.534, 6.606, 3.171], [2.286, 3.848, 10.274], [2.959, 8.763, 1.214], [0.874, 7.174, 9.172], [11.097, 1.738, 11.009], [10.786, 2.558, 7.738], [1.009, 0.775, 8.895], [10.463, 7.51, 5.477], [9.229, 5.453, 3.681], [6.832, 5.77, 2.462], [9.335, 7.286, 10.058], [2.71, 5.803, 8.06], [9.457, 10.217, 1.339], [0.383, 9.037, 7.211], [8.396, 1.903, 7.354], [9.175, 9.482, 7.316], [8.922, 3.879, 5.986], [4.068, 4.97, 0.805], [6.77, 11.111, 8.762], [2.513, 4.567, 4.422], [4.752, 4.996, 9.475], [9.614, 0.289, 9.153], [10.514, 5.258, 1.29], [7.671, 3.995, 8.842], [1.61, 10.9, 0.023], [8.404, 0.748, 3.523], [9.29, 9.543, 4.216], [3.978, 9.475, 5.416], [4.919, 6.684, 5.797], [0.037, 4.841, 5.42], [8.513, 3.153, 1.049], [6.412, 2.933, 5.242], [3.661, 6.849, 2.906], [4.887, 0.767, 5.363], [4.288, 2.631, 9.177], [4.174, 3.85, 6.563], [7.212, 6.056, 11.148], [10.881, 7.843, 1.085], [1.704, 6.229, 0.916], [6.142, 3.545, 11.1], [8.182, 3.284, 3.577], [3.806, 2.36, 3.118], [4.72, 10.392, 10.693], [5.394, 7.488, 0.951], [6.644, 6.596, 8.233], [3.33, 7.214, 10.282], [6.531, 9.849, 3.799], [7.85, 9.432, 10.457], [11.102, 3.247, 3.182], [10.374, 4.212, 9.528], [4.117, 11.232, 2.152], [6.818, 10.571, 1.366], [6.389, 8.945, 6.543], [2.158, 11.037, 6.644], [7.453, 0.086, 5.97], [10.684, 9.429, 10.088], [2.914, 8.43, 7.958], [3.878, 1.827, 0.537], [8.028, 7.93, 1.485], [6.12, 1.964, 1.885], [2.228, 7.281, 5.382]], "Si": [[0.284, 6.48, 1.598], [2.474, 7.168, 8.913], [4.549, 1.528, 2.012], [7.09, 2.499, 0.644], [6.828, 6.836, 1.266]], "Ta": [[9.376, 8.547, 0.187], [3.537, 6.804, 0.9], [2.345, 9.215, 6.326], [9.718, 5.743, 5.563], [5.746, 10.293, 5.393], [9.618, 4.008, 2.41], [6.588, 5.338, 9.56], [10.383, 9.707, 5.752], [11.262, 0.049, 10.216], [8.302, 0.014, 7.817], [9.351, 3.803, 7.958], [3.299, 10.415, 0.646], [3.66, 6.051, 4.55], [8.199, 10.382, 2.79], [3.372, 4.026, 8.165], [6.637, 10.752, 10.797], [4.118, 3.473, 10.893]]}}, "structure_relaxed_by_dft": {"cubic_cell_side_angstrom": 11.085, "positions_angstrom": {"Al": [[1.005, 3.429, 4.413], [0.853, 7.42, 4.518], [6.414, 7.104, 6.501]], "Hf": [[0.592, 2.784, 9.53], [6.72, 4.93, 4.325], [10.358, 7.703, 8.071], [1.07, 1.207, 6.848], [4.145, 2.573, 4.81], [7.82, 2.017, 5.115]], "O": [[1.906, 2.169, 5.269], [9.729, 5.606, 7.405], [10.553, 0.389, 5.798], [6.81, 1.302, 10.527], [7.729, 6.303, 5.604], [1.038, 9.195, 4.672], [2.012, 2.737, 7.88], [4.845, 4.357, 3.833], [0.314, 6.666, 3.129], [2.317, 3.779, 10.132], [2.675, 8.556, 1.43], [0.875, 7.132, 8.964], [10.856, 1.758, 11.076], [10.721, 2.604, 7.552], [0.675, 0.704, 8.92], [10.446, 7.406, 5.618], [9.101, 5.26, 3.577], [6.676, 6.082, 2.73], [9.013, 7.068, 9.427], [2.685, 5.714, 8.028], [9.469, 10.233, 0.846], [0.539, 9.093, 7.067], [8.276, 1.882, 7.23], [9.092, 9.406, 7.061], [8.728, 3.848, 5.845], [4.044, 4.908, 0.924], [6.461, 10.877, 8.45], [2.309, 4.483, 3.982], [4.73, 5.042, 9.416], [9.145, 0.287, 9.212], [10.447, 4.839, 1.405], [7.514, 4.093, 8.713], [1.366, 10.636, 0.162], [8.277, 0.737, 3.349], [9.401, 9.434, 3.895], [3.98, 9.221, 5.137], [5.23, 6.239, 5.513], [0.147, 4.646, 5.347], [8.414, 2.766, 1.034], [6.161, 2.971, 5.402], [3.612, 6.741, 2.992], [4.88, 0.709, 4.974], [4.467, 2.703, 8.988], [3.813, 4.043, 6.23], [7.271, 6.26, 0.094], [10.401, 7.366, 0.805], [1.646, 6.072, 0.99], [6.148, 3.709, 11.064], [7.764, 3.31, 3.483], [3.512, 2.24, 2.984], [4.428, 10.084, 10.457], [5.259, 7.571, 1.027], [6.491, 6.639, 8.196], [3.264, 7.214, 10.223], [6.611, 9.582, 3.557], [7.431, 9.092, 10.143], [10.759, 2.805, 3.376], [10.126, 4.0, 9.517], [4.015, 10.939, 2.121], [6.761, 10.536, 1.169], [6.305, 8.824, 6.383], [2.511, 10.917, 6.725], [7.344, 0.092, 5.779], [10.357, 9.156, 9.721], [3.051, 8.288, 7.845], [3.807, 1.739, 0.436], [7.918, 8.186, 1.574], [5.939, 1.918, 1.887], [2.291, 7.025, 5.429]], "Si": [[0.173, 6.252, 1.588], [2.477, 7.107, 8.826], [4.387, 1.436, 1.951], [6.899, 2.404, 0.62], [6.723, 7.044, 1.458]], "Ta": [[9.064, 8.238, 10.883], [3.453, 6.72, 1.016], [2.452, 9.122, 6.26], [9.645, 5.6, 5.37], [5.727, 10.075, 5.096], [9.404, 3.651, 2.435], [6.568, 5.436, 9.579], [10.329, 9.645, 5.512], [10.687, 0.0, 10.432], [8.098, 0.008, 7.665], [9.218, 3.745, 7.863], [3.069, 10.134, 0.69], [3.585, 5.744, 4.518], [8.174, 10.205, 2.478], [3.407, 3.986, 8.025], [6.294, 10.534, 10.423], [4.121, 3.472, 10.759]]}}, "run_times": ["melt and quench on the learned potential PET-MAD-S 1.6 (with VASP's single points, to correct its pressure), 6 runs (96 to 103 atoms): 2,695 to 3,389 s each on 4 vCPUs (Intel Xeon).", "r²SCAN+rVV10 relaxation in VASP, 6 runs (96 to 103 atoms): 419 to 5,848 s each on 16 vCPUs (AMD EPYC, Intel Xeon).", "r²SCAN response to a field in VASP, 4 runs (96 to 103 atoms): 1,273 to 2,277 s each on 16 vCPUs (AMD EPYC, Intel Xeon).", "r²SCAN+rVV10 force constants in VASP, 4 runs (96 to 103 atoms): 698 to 986 s each on 16 vCPUs (AMD EPYC).", "r²SCAN+rVV10 elastic constants in VASP, 6 runs (96 to 103 atoms): 883 to 1,792 s each on 16 vCPUs (AMD EPYC, Intel Xeon).", "HSE06 levels in VASP, 4 runs (96 to 103 atoms): 218 to 324 s each on 16 vCPUs (AMD EPYC, Intel Xeon).", "r²SCAN optical spectrum in VASP, 4 runs (96 to 103 atoms): 579 to 1,007 s each on 16 vCPUs (AMD EPYC, Intel Xeon)."]}